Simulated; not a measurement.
{"formula": "Ca2NiZn3Ge4", "space_group": "P-4m2", "property": "Bader charges", "method": {"name": "r²SCAN, with Bader's analysis of the density", "program": "our DFT code", "known_error": "In our tests on over 100 crystals, our DFT code's and VASP's mean charges of an element differed by 0.01 e in the median, and by about 0.3 e at most, in perchlorates, where our DFT code's match a calculation with all the electrons."}, "notes": ["Sites are numbered by element in the order of the structure's list, and are given only where an element's atoms differ by 0.05 e or more.", "A Bader charge is not an oxidation state: in a salt it's usually smaller, and in an alloy it also counts how the atoms share the space.", "Our own script averages the atoms' charges, and gives any maximum of the density on a bond between two like atoms of a non-metal or metalloid to those atoms.", "Electrons between the atoms, as in an electride, count as an atom's unless the density has a maximum there."], "structure": {"cell": {"a": 4.169, "c": 10.538}, "sites": [["Ca", "2g", 0, 0.5, 0.2375], ["Ni", "1a", 0, 0, 0], ["Zn", "1b", 0.5, 0.5, 0], ["Zn", "2g", 0, 0.5, 0.6427], ["Ge", "1c", 0.5, 0.5, 0.5], ["Ge", "1d", 0, 0, 0.5], ["Ge", "2g", 0, 0.5, 0.8742]], "relaxed_in": "r²SCAN", "starting_structure": "a calculated one from the Alexandria database"}, "values": {"mean_charges_e": {"Ca": 1.41, "Ni": -0.29, "Zn": -0.01, "Ge": -0.62}, "charges_of_unlike_sites_e": {"Zn1": 0.14, "Zn2": -0.09, "Ge1": -0.47, "Ge2": -0.48, "Ge3": -0.77}, "mean_basin_volumes_Å3": {"Ca": 14.1, "Ni": 16.0, "Zn": 16.4, "Ge": 22.4}}, "ground_state": {"method": "r²SCAN", "program": "our DFT code", "energy_above_hull_meV_per_atom": 63, "magnetic_order": "none"}, "run_times": {"this_property": ["Our DFT code, r²SCAN single point with Bader charges (10 atoms, 486 k-points): 43 s on 4 vCPUs (AMD EPYC)."]}}